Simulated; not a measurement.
{"formula": "VRhPtZn", "space_group": "P4mm", "property": "magnetic ground state among collinear orders", "method": {"name": "r²SCAN", "program": "dft", "known_error": "On metals of V to Ni other than oxides and halides in our tests, it told rightly whether a magnet has a net moment or is an antiferromagnet in 82 of 96, made strong magnets' net moments 14% too large on average, and gave moments to 13 of 22 that have no magnetic order. Its competing phases and elements may have used any of our builds. Put on one zero, their energies agreed within 0.13 meV per atom in nine of ten, but about one magnetic run in fifty ended in another state."}, "notes": ["The moments are spins alone, and a site's is that within a sphere whose radius is about 0.4 of its atom's shortest bond.", "The values with spin–orbit coupling rest on a further run, with no atom moved and the spins started along c. All the others leave it out.", "Plain r²SCAN's moments in the antiferromagnetic metals that we tested were about right where the measured ones are large, but 1 to 2 μB too high where those are about 2 μB or less. Plain r²SCAN also gives moments, small or large, to many metals that have no magnetic order."], "caution": "Some of these results are doubtful; see the notes after them.", "values": {"magnetic_order": "antiferromagnetic", "kind_of_order_is_decided_in_this_method": true, "net_moment_μB_per_formula_unit": 0.0, "site_moments_μB": {"V": [1.05, -1.05], "Rh": [0.06, -0.06]}, "with_spin_orbit": {"sizes_of_spin_moments_μB": {"V": 1.07}}, "without_it_on_the_same_k_points": {"sizes_of_spin_moments_μB": {"V": 1.07}}, "list_of_orders": [{"order": "the ground state's order (spins opposed in none of the V–V pairs at 2.81 Å and all at 7.03 Å)", "energy_meV_per_magnetic_atom": -12.4}, {"order": "spins opposed in half of the V–V pairs at 2.81 Å and none at 7.03 Å", "energy_meV_per_magnetic_atom": -6.1}, {"order": "spins opposed in 1/4 of the V–V pairs at 2.81 Å and none at 7.03 Å", "energy_meV_per_magnetic_atom": -2.3}, {"order": "parallel spins", "energy_meV_per_magnetic_atom": 0}]}, "structure": {"cell": {"a": 2.807, "c": 7.033}, "sites": [["V", "1a", 0, 0, 0], ["Rh", "1b", 0.5, 0.5, 0.2319], ["Pt", "1b", 0.5, 0.5, 0.7392], ["Zn", "1a", 0, 0, 0.4806]], "relaxed_in": "r²SCAN", "starting_structure": "a calculated one from the Alexandria database"}, "ground_state": {"method": "r²SCAN", "program": "dft", "energy_above_hull_meV_per_atom": 34}, "notes_on_the_results": {"notes": ["By their coarse meshes of k-points, the list's energies can be several meV off.", "Spins are parallel out to 6.28 Å, and opposed in all of the V–V pairs at 7.03 Å and in all at 7.57 Å. The spins form alternating (001) layers, 7.0 Å apart.", "This is the lowest state found from ten collinear starts. The list's distances and energies, per V, are from rougher runs with fewer k-points, on the structure relaxed from parallel spins. With the full k-points, and relaxed only where that promised a gain, this state lies 15.4 meV per V below parallel spins. Relaxing this order promised next to no gain, so its structure is the one to which the parallel start relaxed. The list leaves out further states, from +19.2 up."]}}